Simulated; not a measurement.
{"formula": "CaLuCuSe3", "space_group": "Cmcm", "property": "refractive index and optical absorption", "method": {"name": "r²SCAN by independent particles, moved to HSE06's gap, without excitons, local fields, phonons or spin–orbit coupling", "program": "dft", "known_error": "In our tests on 54 crystals with direct gaps over 1.2 eV, it missed the refractive index measured below the gap by 3% on average, while Abbe numbers were about a quarter too high, and absorption near the edge was often only half the measured."}, "notes": ["The onsets share the error of HSE06's gap. In our tests on 80 compounds of Cu or Ag, HSE06 missed the measured gap by 0.35 eV on average, and was usually too narrow.", "Coordinates of k are in the reciprocal axes of the conventional cell.", "The remaining notes are on the crystal's structure and ground state.", "r²SCAN puts Cu's and Ag's filled d levels too high, so such a compound's gap is typically 0.6 to 1.1 eV too narrow, and can close."], "caution": "Some of these results are doubtful; see the notes after them.", "structure": {"cell": {"a": 3.954, "b": 13.141, "c": 10.42}, "sites": [["Ca", "4c", 0, 0.2431, 0.25], ["Lu", "4a", 0, 0, 0], ["Cu", "4c", 0, 0.525, 0.25], ["Se", "4c", 0, 0.9131, 0.25], ["Se", "8f", 0, 0.3595, 0.5686]], "relaxed_in": "r²SCAN", "starting_structure": "a calculated one, made by putting other elements into a structure from the Materials Project or the Crystallography Open Database and relaxing it with the learned potential PET-OMat"}, "values": {"refractive_index_at_long_wavelengths": 2.62, "electronic_permittivity": 6.88, "refractive_index_at_589_nm": 2.83, "refractive_index_at_589_nm_by_polarisation": {"along a": 2.86, "along b": 2.8, "along c": 2.84}, "birefringence_at_long_wavelengths": 0.052, "birefringence_at_589_nm": 0.068, "abbe_number": null, "onset_of_direct_absorption_at_1_per_μm_eV": 2.66, "onset_above_band_gap_eV": 0.77, "onset_of_direct_absorption_at_10_per_μm_eV": 3.61, "direct_absorption_at_589_nm_per_μm": 0, "efficiency_of_an_ideal_solar_cell_0.5_μm_thick_by_direct_absorption_percent": 9.5}, "ground_state": {"method": "r²SCAN", "program": "dft", "energy_above_hull_meV_per_atom": 3, "magnetic_order": "none"}, "notes_on_the_results": {"notes": ["Every transition is moved up by 0.60 eV, which makes the least direct gap 2.17 eV, as in HSE06. The band gap in HSE06 is 1.89 eV, and without phonons nothing is absorbed between the two.", "The transition across r²SCAN's least direct gap, at the zone-boundary point k = (0, 1, 0), is weak: its Kane energy 2|p|²/m is 0.08 eV, as a mean over polarisations (0.01 along a, 0.00 along b and 0.22 along c). That is summed over the 2 transitions within about 0.03 eV of the lowest. The first transition at that point whose mean Kane energy is 1 eV or more lies 1.62 eV higher.", "Direct absorption that is under 1 per μm, but can still matter in a thick piece, begins at the least direct gap of 2.17 eV.", "Some polarisation reaches 1 per μm at 2.37 eV, and at 2.95 eV all of them do, a spread of 0.58 eV. By axis, it is first reached at 2.37 eV along a, 2.67 eV along b and 2.95 eV along c. In between, the strongest absorption falls back to 1.7 per μm, at 2.62 eV.", "Up to 9 eV, the mean ε₂, smoothed by 0.1 eV, has peaks of 12 at 4.4 eV and 8.2 at 6.2 eV.", "The mean index rises by 0.1856 from 656 to 486 nm, for an Abbe number of 9.9, which doesn't count, since the crystal absorbs at or near those wavelengths.", "Sunlight (AM1.5G) offers 17.2 mA/cm² above the band gap of 1.89 eV, of which a film 500 nm thick on a mirror, with no reflection at its front, absorbs 6.6 by direct transitions. With only the radiative loss of a perfect absorber with that gap, a film's efficiency would be 9.5%.", "Spin–orbit coupling, which is left out, narrows the band gap by 0.06 eV, and may move the onsets by as much."]}, "run_times": {"this_property": ["HSE06 single point with band energies (12 atoms, 81 k-points, bands at 3 k-points): 58 s on 16 vCPUs (Intel Xeon).", "r²SCAN single point with independent-particle optics (12 atoms, 80 k-points, 40-point k-mesh for the optics, 173 bands, k·p interpolation between the k-points): 2.5 min on 4 vCPUs (Intel Xeon).", "r²SCAN single point with independent-particle optics (12 atoms, 80 k-points, 1 k-point for the optics, 41 empty bands): 50 s on 4 vCPUs (Intel Xeon).", "Together these used 29 vCPU-minutes."]}}